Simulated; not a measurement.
{"formula": "SrAlSiN3", "space_group": "P2_1", "property": "Raman spectrum", "method": {"name": "harmonic modes at Γ, from force constants, Born charges and Raman tensors by perturbation theory in r²SCAN, with Placzek's formula for a powder's areas at 532 nm and 300 K, off resonance", "program": "The DFT code, with our own scripts for the modes, their symmetries and their areas", "known_error": "In our tests on 40 insulators, half of 110 measured Raman lines were met within 1.4%, and nine in ten within 7%; the line of largest area was the one that is measured strongest in 8 of 10 crystals (whose spectra we took from memory), and no efficiency was set against a measured one."}, "notes": ["Strongest means of largest area. Widths aren't calculated, and a narrow line may stand taller.", "Only a few kinds of bond are examined in naming a mode's motion, so it may also stretch others.", "Stability away from Γ wasn't calculated.", "The remaining notes are on the crystal's structure and ground state.", "The gap in r²SCAN is typically 20 to 30% too narrow, by our tests."], "caution": "Some of these results are doubtful; see the notes after them.", "structure": {"cell": {"a": 5.692, "b": 5.16, "c": 5.725, "beta": 119.35}, "sites": [["Sr", "2a", 0.1835, 0, 0.1891], ["Al", "2a", 0.4737, 0.982, 0.8266], ["Si", "2a", 0.1708, 0.4875, 0.5277], ["N", "2a", 0.1386, 0.1572, 0.6033], ["N", "2a", 0.2831, 0.5005, 0.2996], ["N", "2a", 0.3825, 0.6331, 0.8354]], "relaxed_in": "r²SCAN", "starting_structure": "a calculated one from the Materials Project"}, "values": {"lines_allowed_by_symmetry": 33, "strongest_line_cm-1": 281, "strongest_line_percent_of_area": 17, "strongest_line_efficiency_1e-9_per_cm_per_sr": 26, "total_efficiency_1e-9_per_cm_per_sr": 160, "lines": [{"frequency_cm-1": 122, "symmetry": "A", "area_percent_of_strongest": 5, "kinetic_energy_and_motion": "Sr 94%"}, {"frequency_cm-1": 132, "symmetry": "A", "area_percent_of_strongest": 56, "kinetic_energy_and_motion": "Sr 94%"}, {"frequency_cm-1": 154, "symmetry": "B", "area_percent_of_strongest": 14, "kinetic_energy_and_motion": "Sr 61%, N 20%"}, {"frequency_cm-1": 167, "symmetry": "B", "area_percent_of_strongest": 9, "kinetic_energy_and_motion": "Sr 89%"}, {"frequency_cm-1": 177, "symmetry": "A", "area_percent_of_strongest": 70, "kinetic_energy_and_motion": "Sr 52%, N 21%"}, {"frequency_cm-1": 205, "symmetry": "B", "area_percent_of_strongest": 8, "kinetic_energy_and_motion": "Sr 52%, N 28%"}, {"frequency_cm-1": 226, "symmetry": "A", "area_percent_of_strongest": 87, "kinetic_energy_and_motion": "N 71%"}, {"frequency_cm-1": 270, "symmetry": "B", "area_percent_of_strongest": 6, "kinetic_energy_and_motion": "N 95%"}, {"frequency_cm-1": 281, "symmetry": "A", "area_percent_of_strongest": 100, "kinetic_energy_and_motion": "N 73%"}, {"frequency_cm-1": 322, "symmetry": "A", "area_percent_of_strongest": 10, "kinetic_energy_and_motion": "N 47%, Al 29%, Si 19%"}, {"frequency_cm-1": 373, "symmetry": "B", "area_percent_of_strongest": 24, "kinetic_energy_and_motion": "N 67%, Al 30%"}, {"frequency_cm-1": 386, "symmetry": "A", "area_percent_of_strongest": 4, "kinetic_energy_and_motion": "N 54%, Al 30%, Si 16%"}, {"frequency_cm-1": 390, "symmetry": "B", "area_percent_of_strongest": 4, "kinetic_energy_and_motion": "N 40%, Si 30%, Al 30%"}, {"frequency_cm-1": 408, "symmetry": "A", "area_percent_of_strongest": 15, "kinetic_energy_and_motion": "N 47%, Al 38%"}, {"frequency_cm-1": 422, "symmetry": "A", "area_percent_of_strongest": 24, "kinetic_energy_and_motion": "N 50%, Al 32%, Si 17%"}, {"frequency_cm-1": 429, "symmetry": "B", "area_percent_of_strongest": 12, "kinetic_energy_and_motion": "N 65%, Al 24%"}, {"frequency_cm-1": 473, "symmetry": "A", "area_percent_of_strongest": 20, "kinetic_energy_and_motion": "N 70%"}, {"frequency_cm-1": 478, "symmetry": "B", "area_percent_of_strongest": 10, "kinetic_energy_and_motion": "N 63%, Al 31%"}, {"frequency_cm-1": 524, "symmetry": "B", "area_percent_of_strongest": 7, "kinetic_energy_and_motion": "Al 64%, Si 26%"}, {"frequency_cm-1": 534, "symmetry": "A", "area_percent_of_strongest": 28, "kinetic_energy_and_motion": "Si 50%, Al 27%, N 23%"}, {"frequency_cm-1": 579, "symmetry": "B", "area_percent_of_strongest": 2, "kinetic_energy_and_motion": "Si 42%, N 38%, Al 21%"}, {"frequency_cm-1": 605, "symmetry": "A", "area_percent_of_strongest": 24, "kinetic_energy_and_motion": "Si 47%, Al 42%"}, {"frequency_cm-1": 615, "symmetry": "B", "area_percent_of_strongest": 3, "kinetic_energy_and_motion": "Si 53%, Al 28%, N 18%"}, {"frequency_cm-1": 668, "symmetry": "A", "area_percent_of_strongest": 4, "kinetic_energy_and_motion": "N 78%, Si 16%; stretches Si–N"}, {"frequency_cm-1": 707, "symmetry": "B", "area_percent_of_strongest": 5, "kinetic_energy_and_motion": "N 76%"}, {"frequency_cm-1": 719, "symmetry": "A", "area_percent_of_strongest": 5, "kinetic_energy_and_motion": "N 74%, Al 20%"}, {"frequency_cm-1": 757, "symmetry": "B", "area_percent_of_strongest": 2, "kinetic_energy_and_motion": "N 72%, Si 25%; stretches Si–N"}, {"frequency_cm-1": 822, "symmetry": "B", "area_percent_of_strongest": 9, "kinetic_energy_and_motion": "N 85%; stretches Si–N"}, {"frequency_cm-1": 822, "symmetry": "A", "area_percent_of_strongest": 5, "kinetic_energy_and_motion": "N 86%; stretches Si–N"}, {"frequency_cm-1": 863, "symmetry": "A", "area_percent_of_strongest": 9, "kinetic_energy_and_motion": "N 80%, Si 19%; stretches Si–N"}, {"frequency_cm-1": 874, "symmetry": "B", "area_percent_of_strongest": 5, "kinetic_energy_and_motion": "N 83%; stretches Si–N"}, {"frequency_cm-1": 946, "symmetry": "B", "area_percent_of_strongest": 1, "kinetic_energy_and_motion": "N 89%; stretches Si–N"}, {"frequency_cm-1": 947, "symmetry": "A", "area_percent_of_strongest": 14, "kinetic_energy_and_motion": "N 86%; stretches Si–N"}], "optical_modes_by_where_symmetry_allows_them": {"Raman and infrared": "17A + 16B"}, "mean_electronic_permittivity": 4.56}, "ground_state": {"method": "r²SCAN", "program": "dft", "energy_above_hull_meV_per_atom": 6, "magnetic_order": "none"}, "notes_on_the_results": {"notes": ["The line at 226 cm⁻¹ is 87% as strong as the strongest, so a small error could make them change places.", "In the vibration at 281 cm⁻¹, with the largest move of an atom taken as 0.1 Å, the first-order changes of length include −0.09 to +0.10 Å for Sr–N (2.63 to 3.01 Å long, and changing most at 2.63).", "For the three strongest lines, the sites with at least 15% of the kinetic energy are: N3 (31%), N1 (22%) and N2 (20%) in the A line at 281 cm⁻¹; N2 (48%) in the A line at 226 cm⁻¹; Sr (52%) in the A line at 177 cm⁻¹. An element's sites are numbered in the structure's order.", "Polar modes are given at their transverse frequencies, with only the Raman area that is scattered within about 15 cm⁻¹ of those. Their longitudinal and oblique waves scatter at other frequencies, up to 1046 cm⁻¹, and are left out of the lines, the total and the shares."]}, "run_times": {"this_property": ["r²SCAN DFPT Γ-point phonons, permittivity and Born charges with their ground state (12 atoms, 64 k-points, further k-points of its own for the field's response): 1.8 min on 4 vCPUs (Intel Xeon Platinum 8175M).", "r²SCAN DFPT Raman tensors and χ⁽²⁾ with their ground state (12 atoms, 3×3×3 k-mesh, 4×4×4 k-mesh for the density and further k-points of its own for the field's response): 99 s on 16 vCPUs (Intel Xeon).", "Together these used 33 vCPU-minutes."]}}